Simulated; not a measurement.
{"formula": "KCuSe", "space_group": "Cmcm", "property": "electric field gradients and quadrupole couplings", "method": {"name": "r²SCAN+rVV10", "program": "dft", "known_error": "In our tests on 74 crystals, 83 quadrupole couplings of various elements lay typically 10% from the measured ones, and within 25% four times in five, though small ones can be far off."}, "notes": ["The gradients are for atoms at rest. Vzz is the tensor's principal value of largest size. A coupling is the size of eQVzz/h, for the isotope's tabulated quadrupole moment Q (Stone, IAEA, INDC(NDS)-0833, 2021).", "The remaining notes are on the crystal's structure and ground state.", "r²SCAN+rVV10 puts Cu's and Ag's filled d levels too high, so such a compound's gap is typically 0.6 to 1.1 eV too narrow, and can close."], "caution": "Some of these results are doubtful; see the notes after them.", "structure": {"cell": {"a": 4.802, "b": 14.674, "c": 4.915}, "sites": [["K", "4c", 0, 0.3531, 0.25], ["Cu", "4a", 0, 0, 0], ["Se", "4c", 0, 0.1299, 0.25]], "relaxed_in": "r²SCAN+rVV10", "starting_structure": "a calculated one from the Alexandria database"}, "values": {"sites": {"K": {"Vzz_1e21_V_per_m2": 1.29, "asymmetry": 0.06, "isotope": "39K", "quadrupole_coupling_size_MHz": 1.88, "highest_NQR_line_MHz": 0.94}, "Cu": {"Vzz_1e21_V_per_m2": -8.14, "asymmetry": 0.09, "Vzz_axis": "towards a neighbouring Se", "isotope": "63Cu", "quadrupole_coupling_size_MHz": 43.3, "highest_NQR_line_MHz": 21.7}, "Se": {"Vzz_1e21_V_per_m2": -12.4, "asymmetry": 0.82}}}, "ground_state": {"method": "r²SCAN+rVV10", "program": "dft", "energy_above_hull_meV_per_atom": 29, "magnetic_order": "none"}, "notes_on_the_results": {"notes": ["Among the atoms of Cu, Vzz lies along 2 different directions.", "By Löwdin's projections, Cu's d orbitals hold 9.81 electrons, and dxy + dx²−y² − (dxz + dyz)/2 − dz² is +0.14, with z along the axis of Vzz. These counts move charge from anions to cations, so they compare only between sites with like neighbours, and to about 0.03 electron. A positive imbalance makes Vzz more positive, but uneven p orbitals, which aren't counted, often outweigh it.", "Where the asymmetry is near 1, Vzz's sign and axis say little.", "The remaining notes are on the crystal's structure and ground state.", "Another structure of this formula, a measured one (COD 7221372) in space group P6_3/mmc, lies 18 meV per atom below the crystal."]}, "run_times": {"this_property": ["r²SCAN+rVV10 single point with electric field gradients (6 atoms, 216 k-points): 20 s on 4 vCPUs (Intel Xeon).", "r²SCAN+rVV10 single point (6 atoms, 216 k-points): 27 s on 4 vCPUs (Intel Xeon).", "Together these used 3.1 vCPU-minutes."]}}